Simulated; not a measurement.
{"formula": "CaTi2WO8", "space_group": "C2/m", "property": "orbital make-up of the electronic states", "method": {"name": "r²SCAN, with Löwdin's projections of the states", "program": "our DFT code", "known_error": "In our tests on 61 crystals, our DFT code and VASP agreed within 0.05 eV on a centre and 1 point on a share nine times in ten, but another choice of orbitals often changes a share by 10 to 60% of itself, and typically moves a centre by 0.1 eV, or by 0.3 for an early metal's d and 0.7 for a metal's p."}, "notes": ["Our DFT code projects the states on free atoms' orbitals, made orthogonal by Löwdin's method, and our own script averages over energy, so counts and shares are approximate.", "A shell's centre is the mean energy of the middle 80% of its filled states, over all its element's atoms, and its marks are the means around their 10% and 90% points. Its count includes its share of the bonds, so a formally empty shell has one too.", "What a shell has below the lowest energy that is counted, as in the 2s bands of N, O and F, is left out, so its count can be short.", "Energies are from the valence-band top, and states are counted down to −12 eV. A shell may have gaps between its marks, so its centre is a mean and needn't be a level. Weight in a distant band can pull a mark far out, and the centre too.", "The shares of the highest filled and the lowest empty state are means over any states that are degenerate with them. Those within 0.3 eV can differ, since a flatter band nearby can outweigh that state.", "The rest of the states lies in shells that aren't named, such as most elements' outer s, or in no orbital, as between the atoms. Most metals' empty p shells aren't projected on, so their neighbours' counts and shares take in part of that weight.", "The empty d shell of Ca is projected on for the shares, and not for the counts.", "The d shell of Ca is wide enough to take in part of the neighbours' states, so its weight in the filled states can be too high.", "These states are calculated without spin–orbit coupling, which would split W 5d.", "The remaining notes are on the crystal's structure and ground state.", "The gap in r²SCAN is typically 20 to 30% too narrow, by our tests."], "structure": {"cell": {"a": 7.043, "b": 6.386, "c": 6.456, "beta": 95.4}, "sites": [["Ca", "2a", 0, 0, 0], ["Ti", "4i", 0.4573, 0, 0.7697], ["W", "2c", 0, 0, 0.5], ["O", "4i", 0.2721, 0, 0.5326], ["O", "4i", 0.3259, 0, 0.9931], ["O", "8j", 0, 0.2099, 0.2873]], "relaxed_in": "r²SCAN", "starting_structure": "a calculated one from the Alexandria database"}, "values": {"filled_shells": {"Ti 3d": {"electrons_per_atom": 2.0, "centre_eV": -3.36, "lower_mark_eV": -5.2, "upper_mark_eV": -1.7}, "W 5d": {"electrons_per_atom": 3.0, "centre_eV": -4.66, "lower_mark_eV": -5.7, "upper_mark_eV": -2.7}, "O 2p": {"electrons_per_atom": 4.9, "centre_eV": -2.68, "lower_mark_eV": -5.0, "upper_mark_eV": -0.9}}, "shares_within_0.3_eV_of_the_valence_band_top_percent": {"O 2p": 98, "Ti 3d": 1, "W 5d": 1, "the rest": 1}, "shares_within_0.3_eV_of_the_conduction_band_bottom_percent": {"Ti 3d": 46, "W 5d": 38, "O 2p": 12, "Ca 3d": 1, "the rest": 2}, "shares_of_the_highest_filled_state_percent": {"O 2p": 99}, "shares_of_the_lowest_empty_state_percent": {"Ti 3d": 58, "W 5d": 33, "O 2p": 8, "the rest": 1}}, "ground_state": {"method": "r²SCAN", "program": "our DFT code", "energy_above_hull_meV_per_atom": 121, "magnetic_order": "none"}, "run_times": {"this_property": ["Our DFT code, r²SCAN single point with density of states, 2 runs (12 atoms, 144 k-points, 1,296-point k-mesh for the density of states): 19 to 20 s each on 16 vCPUs (AMD EPYC).", "Of these, the runs added for the analysis of the shells (methods run: r²SCAN) used 5.1 vCPU-minutes.", "Of these, the runs added for the analysis of the band edges (methods run: r²SCAN) used 5.3 vCPU-minutes.", "A calculation may also rest on runs that weren't added for it."]}}